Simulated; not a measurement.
{"formula": "K2Mg5Pb3", "space_group": "I4/mmm", "property": "band gap", "method": {"name": "HSE06, without phonons or spin–orbit coupling", "program": "dft", "known_error": "In our tests HSE06 closed several narrow gaps, of up to 0.3 eV, and an optical one of 0.75 eV. A zero can also be false where the real crystal has a lower symmetry."}, "structure": {"cell": {"a": 4.996, "c": 23.908}, "sites": [["K", "4e", 0, 0, 0.3021], ["Mg", "2a", 0, 0, 0], ["Mg", "8g", 0, 0.5, 0.0797], ["Pb", "2b", 0, 0, 0.5], ["Pb", "4e", 0, 0, 0.1439]], "relaxed_in": "r²SCAN", "starting_structure": "a calculated one, made by putting other elements into a structure from the Materials Project or the Crystallography Open Database and relaxing it with the learned potential PET-OMat"}, "values": {"band_gap_eV": 0.0, "band_gap_with_spin_orbit_eV": null}, "ground_state": {"method": "r²SCAN", "program": "dft", "energy_above_hull_meV_per_atom": 0, "band_gap_eV": 0.0, "band_gap_with_spin_orbit_eV": 0.0, "magnetic_order": "none"}, "notes_on_the_results": {"notes": ["HSE06 with spin–orbit coupling wasn't run, since so plain a metal would have no gap with it either.", "The remaining notes are on the crystal's structure and ground state.", "Spin–orbit coupling takes the ground state's density of states at the Fermi level from 0.34 to 0.17 per eV per atom."]}, "run_times": {"this_property": ["HSE06 single point with band energies (10 atoms, 64 k-points, bands at 8 k-points): 14 s on 16 vCPUs (AMD EPYC)."]}}